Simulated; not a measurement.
{"fragment": "Hf(cyclo[CCHCHCHCH])Cp", "formula": "HfC10H9", "abbreviations": {"Cp": "cyclopentadienyl, C5H5"}, "face": "HfN(100)", "about": "Part of a network of reactions for the thermal atomic layer deposition of HfN on itself. The slab was cut from the crystal at rev-vdW-DF2's lattice (a = 4.529 Å), and is 6.9 Å thick, with its lowest 50% of atoms held and Hf and N outermost. In rev-vdW-DF2 it had the lowest surface energy of 6 endings with the film's own formula, of 6 low-index faces that aren't polar, each in its smallest cell. In rev-vdW-DF2's tests of this slab with Cl, CO and an adatom, a finer k-mesh than the energies' moved an energy of adsorption by up to 0.02 eV (1.1%), a wider cell (where the site was the same) by 0.01 eV (0.6%), and more held layers by 0.07 eV (3.0%), where the percentages are of those energies' mean size. Its low work function can bring the program's warning of density in the vacuum, but 7.5 Å more vacuum moved the energies of NH₃, NH₂ and Br by at most 0.001 eV (0.1% of their binding). Vibrations are taken on a rigid slab, so by the reduced mass the stretch of a bond to one of its N, other than H's, can be a quarter or more too low.", "method": "Plane-wave PAW DFT. rev-vdW-DF2 made the structures and vibrations, from starts that learned potentials proposed, and r²SCAN+rVV10, optB88-vdW and RPBE are single points on those structures. optB88-vdW is close kin to rev-vdW-DF2, so their agreement shows little, and RPBE has no dispersion, so it binds large fragments too weakly. A star marks what is adsorbed. Each fragment is alone in its cell on a clean face, where a film that grows is crowded and rough. Energies are electronic, with no zero-point energy unless they say so. The slab is Hf60N60, with its lowest 60 atoms held, in a cell of 1.54 nm² by 25 Å, with a dipole correction. Its k-mesh is 2×2 shifted for structures and 3×3 shifted for energies, which are extrapolated from a Gaussian smearing of 0.2 eV. Each energy had a search for lower electronic states. rev-vdW-DF2's also tested for a magnet, and the other methods have spin only where it found one. Free molecules and solids were relaxed in rev-vdW-DF2 too, in cells and meshes of their own, and each method has one cutoff for them and the slab. Atoms count as bonded within 1.22 times the sum of their covalent radii plus 0.1 Å, and hollows of different stacking aren't told apart. Wavenumbers are with the slab held still, so by the reduced mass the stretch of a bond to one of its atoms is too low, by up to about half where that atom is much the lighter.", "search": "The learned potential PET-MAD relaxed 112 starts, which were made by docking it at random sites. It then tried 96 changes to the lowest. Another learned potential relaxed 144 more starts. DFT relaxed 3 of the proposed structures.", "known_errors": ["Against 9 binding energies of H, O and small molecules on Ru, Rh and Ir, derived from measurements, the mean absolute error was 0.33 eV (29% of the mean size) in rev-vdW-DF2, 0.49 (43%) in r²SCAN+rVV10, 0.33 (29%) in optB88-vdW and 0.29 (25%) in RPBE. In rev-vdW-DF2, all of them were too strong. RPBE's error is mostly that of NH₃ and two alkanes, which it binds too weakly or not at all. In rev-vdW-DF2, 7 differences between them of over 0.2 eV (0.61 on average) were 25% off, and 100% had the right sign. So rev-vdW-DF2 missed our pass mark (0.2 eV and 25%, with differences under 50% off and 85% right in sign). Trends between faces are barely tested. No measured case had a halogen, a precursor or a large ligand, or was on Mo or a compound.", "In all 26 whole reactions that were checked against tabulated enthalpies (of metal halides, carbonyls and RuO₄), all four methods put the way from the gaseous precursor to the film too far uphill, by a mean 1.6 to 1.9 eV a molecule (47% to 57% of the mean size). Their spread doesn't show this error, and how it's shared among the steps is unknown.", "A random 75 early fragments were searched again, about three times as hard and from another seed. In rev-vdW-DF2 that found a state over 0.1 eV lower (3% of a mean formation energy) in 6 of them, by at most 0.8 eV. The larger ones among them had had about 50 to 65 starts on PET-MAD, where later ones have 112."], "first_starts_that_became_something_else_on_PET-MAD": {"HfH(cyclo[CCHCHCHCH])2*": 3, "Hf([CH]1[CH][CH][C]([CH]2[CH][CH][CH][CH]2)[CH]1)*": 1, "HfH(cyclo[CCCHCHCH])(Cp)*": 1, "HfH(cyclo[CCHCCHCH])(Cp)*": 1}, "formation_energy_eV": {"reaction": "Hf(solid) + 10 CH4(g) → Hf(cyclo[CCHCHCHCH])(Cp)* + 15.5 H2(g)", "rev-vdW-DF2": 8.79, "r²SCAN+rVV10": 9.66, "optB88-vdW": 8.46, "RPBE": 11.73, "range": "3.27 eV, 34% of their mean size (1.20 eV without RPBE)", "signs": "agree"}, "in_rev-vdW-DF2": {"bonded": "Hf to 4 Hf and 1 N; C to 1 Hf (×2)", "bonds_to_the_slab_Å": {"Hf1–N(s)": [2.13], "Hf1–Hf(s)": [3.04, 3.16, 3.17, 3.25], "C6–Hf(s)": [2.82], "C12–Hf(s)": [2.35]}, "own_bonds_Å": {"Hf1–C2": 2.53, "Hf1–C4": 2.51, "C2–C4": 1.42, "Hf1–C6": 2.49, "C4–C6": 1.44, "Hf1–C8": 2.51, "C6–C8": 1.44, "Hf1–C10": 2.54, "C2–C10": 1.42, "C8–C10": 1.42, "Hf1–C12": 2.32, "C12–C13": 1.46, "C13–C15": 1.42, "C15–C17": 1.42, "C12–C19": 1.46, "C17–C19": 1.42}, "bader_charge_e": -0.68, "bader_charges_e": {"Hf1": 1.29, "C2": -0.14, "C4": -0.16, "C6": -0.29, "C8": -0.16, "C10": -0.14, "C12": -0.67, "C13": -0.17, "C15": -0.12, "C17": -0.12, "C19": -0.17}, "work_function_eV": {"clean": 2.87, "with_it": 3.27}, "d_band_centre_of_the_bonded_atoms_when_clean_eV": 1.44, "largest_move_of_a_slab_atom_Å": 0.17, "wavenumbers_cm-1": "45 66 68 73 82 93 133 139 142 207 215 243 258 299 315 585 589 590 634 703 724 732 747 768 801 803 812 820 827 834 858 863 967 983 984 1011 1033 1033 1050 1086 1096 1098 1227 1237 1314 1327 1349 1383 1384 1403 1408 2961 3054 3056 3081 3097 3124 3135 3149 3152", "poses_and_their_eV_above_it_on_the_structures_mesh": [["Hf to 4 Hf and 1 N; C to 1 Hf (×2)", 0.0], ["Hf to 4 Hf and 1 N; C to 1 Hf (×2); H to 1 Hf", 0.08]], "structure_Å": "Hf1 0.00 0.00 2.09; C2 0.14 -1.11 4.36; H3 1.01 -0.89 4.98; C4 0.06 -2.14 3.39; H5 0.81 -2.90 3.19; C6 -1.23 -2.05 2.77; H7 -1.71 -2.87 2.21; C8 -1.93 -0.95 3.37; H9 -2.95 -0.66 3.16; C10 -1.08 -0.38 4.35; H11 -1.30 0.49 4.96; C12 1.19 1.98 2.28; C13 2.62 2.15 2.47; H14 3.33 1.32 2.53; C15 2.92 3.49 2.82; H16 3.90 3.87 3.12; C17 1.71 4.22 2.82; H18 1.59 5.26 3.12; C19 0.67 3.33 2.47; H20 -0.40 3.56 2.52; Hf(s) -1.26 -2.10 -0.05; Hf(s) 1.91 -1.35 -0.04; Hf(s) -2.09 1.05 -0.04; Hf(s) 1.11 1.84 -0.06; N(s) -0.07 -0.12 -0.04"}, "run_times": ["a search for a fragment's poses with the learned potential PET-MAD (140 atoms): 1,295 s on 16 vCPUs (Intel Xeon).", "relaxations with a learned potential, and not DFT (140 atoms): 35 s on one shared H100.", "rev-vdW-DF2 relaxation of a slab, 4 runs (120 to 140 atoms): 125 to 1,361 s each on 16 vCPUs (AMD EPYC, Intel Xeon).", "a run of the DFT code that needed more memory, 2 runs (120 to 140 atoms): 328 to 1,107 s each on 16 vCPUs (AMD EPYC, Intel Xeon).", "rev-vdW-DF2 single point on a slab, with a search for lower electronic states, 2 runs (120 to 140 atoms): 924 to 928 s each on 32 vCPUs (AMD EPYC, Intel Xeon).", "r²SCAN+rVV10 single point on a slab, with a search for lower electronic states, 2 runs (120 to 140 atoms): 666 to 899 s each on 16 vCPUs (AMD EPYC, Intel Xeon).", "optB88-vdW single point on a slab, with a search for lower electronic states, 2 runs (120 to 140 atoms): 198 to 219 s each on 16 vCPUs (AMD EPYC).", "RPBE single point on a slab, with a search for lower electronic states, 2 runs (120 to 140 atoms): 162 to 193 s each on 16 vCPUs (AMD EPYC).", "rev-vdW-DF2 single point on a slab, with a search for lower electronic states (120 atoms): 70 s on 16 vCPUs (AMD EPYC).", "rev-vdW-DF2 force constants of an adsorbate by finite differences in the DFT code, 4 runs (140 atoms): 1,333 to 2,466 s each on 16 vCPUs (AMD EPYC, Intel Xeon)."]}